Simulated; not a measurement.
{"formula": "HfTiRh2Sb2", "space_group": "Pm", "property": "electric field gradients and quadrupole couplings", "method": {"name": "r²SCAN", "program": "dft", "known_error": "In our tests on 74 crystals, 83 quadrupole couplings of various elements lay typically 10% from the measured ones, and within 25% four times in five, though small ones can be far off."}, "notes": ["The gradients are for atoms at rest. Vzz is the tensor's principal value of largest size. A coupling is the size of eQVzz/h, for the isotope's tabulated quadrupole moment Q (Stone, IAEA, INDC(NDS)-0833, 2021). A site's number counts its element's sites in the structure's order.", "Spin–orbit coupling is left out, which can move the gradients at and beside Hf and Sb. In our tests it moved some heavy elements' by next to nothing, and Bi's in Bi₂Se₃ by over half."], "caution": "Some of these results are doubtful; see the notes after them.", "values": {"sites": {"Hf1": {"Vzz_1e21_V_per_m2": 0.8, "asymmetry": 0.61, "isotope": "177Hf", "quadrupole_coupling_size_MHz": 64.8, "highest_NQR_line_MHz": 13.3}, "Hf2": {"Vzz_1e21_V_per_m2": -1.56, "asymmetry": 0.43, "isotope": "177Hf", "quadrupole_coupling_size_MHz": 127, "highest_NQR_line_MHz": 26.8}, "Hf3": {"Vzz_1e21_V_per_m2": -1.7, "asymmetry": 0.32, "isotope": "177Hf", "quadrupole_coupling_size_MHz": 138, "highest_NQR_line_MHz": 29.3}, "Hf4": {"Vzz_1e21_V_per_m2": 1.2, "asymmetry": 0.32, "isotope": "177Hf", "quadrupole_coupling_size_MHz": 97.7, "highest_NQR_line_MHz": 20.7}, "Ti1": {"Vzz_1e21_V_per_m2": -0.25, "asymmetry": 0.29, "isotope": "49Ti", "quadrupole_coupling_size_MHz": 1.5, "highest_NQR_line_MHz": 0.319}, "Ti2": {"Vzz_1e21_V_per_m2": 0.189, "asymmetry": 0.0, "isotope": "49Ti", "quadrupole_coupling_size_MHz": 1.13, "highest_NQR_line_MHz": 0.242}, "Ti3": {"Vzz_1e21_V_per_m2": 0.28, "asymmetry": 0.63, "isotope": "49Ti", "quadrupole_coupling_size_MHz": 1.68, "highest_NQR_line_MHz": 0.346}, "Ti4": {"Vzz_1e21_V_per_m2": 0.4, "asymmetry": 0.61, "isotope": "49Ti", "quadrupole_coupling_size_MHz": 2.36, "highest_NQR_line_MHz": 0.486}, "Rh1": {"Vzz_1e21_V_per_m2": -0.27, "asymmetry": 0.15}, "Rh2": {"Vzz_1e21_V_per_m2": -2.22, "asymmetry": 0.1}, "Rh3": {"Vzz_1e21_V_per_m2": -2.73, "asymmetry": 0.79}, "Rh4": {"Vzz_1e21_V_per_m2": -2.2, "asymmetry": 0.12}, "Rh5": {"Vzz_1e21_V_per_m2": -2.71, "asymmetry": 0.89}, "Rh6": {"Vzz_1e21_V_per_m2": 2.65, "asymmetry": 0.08}, "Rh7": {"Vzz_1e21_V_per_m2": -2.82, "asymmetry": 0.84}, "Rh8": {"Vzz_1e21_V_per_m2": -2.1, "asymmetry": 0.01}, "Sb1": {"Vzz_1e21_V_per_m2": -2.62, "asymmetry": 0.77, "Vzz_axis": "at 55° to its shortest bond (to Rh)", "isotope": "121Sb", "quadrupole_coupling_size_MHz": 34.4, "highest_NQR_line_MHz": 9.46}, "Sb2": {"Vzz_1e21_V_per_m2": -1.62, "asymmetry": 0.32, "Vzz_axis": "at 27° to its shortest bond (to Rh)", "isotope": "121Sb", "quadrupole_coupling_size_MHz": 21.3, "highest_NQR_line_MHz": 6.27}, "Sb3": {"Vzz_1e21_V_per_m2": -1.39, "asymmetry": 0.77, "Vzz_axis": "at 54° to its shortest bond (to Rh)", "isotope": "121Sb", "quadrupole_coupling_size_MHz": 18.3, "highest_NQR_line_MHz": 5.02}, "Sb4": {"Vzz_1e21_V_per_m2": 1.44, "asymmetry": 0.88, "Vzz_axis": "at 86° to its shortest bond (to Rh)", "isotope": "121Sb", "quadrupole_coupling_size_MHz": 18.9, "highest_NQR_line_MHz": 5.1}, "Sb5": {"Vzz_1e21_V_per_m2": 1.3, "asymmetry": 0.45, "Vzz_axis": "at 55° to its shortest bond (to Rh)", "isotope": "121Sb", "quadrupole_coupling_size_MHz": 17.1, "highest_NQR_line_MHz": 4.94}, "Sb6": {"Vzz_1e21_V_per_m2": -1.57, "asymmetry": 0.44, "Vzz_axis": "towards a neighbouring Rh", "isotope": "121Sb", "quadrupole_coupling_size_MHz": 20.6, "highest_NQR_line_MHz": 5.97}, "Sb7": {"Vzz_1e21_V_per_m2": 2.75, "asymmetry": 0.0, "Vzz_axis": "at 53° to its shortest bond (to Rh)", "isotope": "121Sb", "quadrupole_coupling_size_MHz": 36.1, "highest_NQR_line_MHz": 10.8}, "Sb8": {"Vzz_1e21_V_per_m2": 1.87, "asymmetry": 0.31, "Vzz_axis": "towards a neighbouring Rh", "isotope": "121Sb", "quadrupole_coupling_size_MHz": 24.5, "highest_NQR_line_MHz": 7.23}}}, "structure": {"cell": {"a": 8.75, "b": 4.378, "c": 13.124, "beta": 109.47}, "sites": [["Hf", "1a", 0, 0, 0], ["Hf", "1a", 0.2508, 0, 0.4985], ["Hf", "1a", 0.5014, 0, 0], ["Hf", "1b", 0.1243, 0.5, 0.7483], ["Ti", "1a", 0.7482, 0, 0.4968], ["Ti", "1b", 0.3766, 0.5, 0.2499], ["Ti", "1b", 0.6246, 0.5, 0.7467], ["Ti", "1b", 0.8749, 0.5, 0.2499], ["Rh", "1a", 0.1868, 0, 0.8744], ["Rh", "1a", 0.4402, 0, 0.372], ["Rh", "1a", 0.6873, 0, 0.8707], ["Rh", "1a", 0.9338, 0, 0.3731], ["Rh", "1b", 0.0637, 0.5, 0.1287], ["Rh", "1b", 0.3173, 0.5, 0.6243], ["Rh", "1b", 0.5662, 0.5, 0.128], ["Rh", "1b", 0.8075, 0.5, 0.6205], ["Sb", "1a", 0.1258, 0, 0.251], ["Sb", "1a", 0.3778, 0, 0.7489], ["Sb", "1a", 0.6263, 0, 0.2502], ["Sb", "1a", 0.8703, 0, 0.7449], ["Sb", "1b", 0.2518, 0.5, 0.0028], ["Sb", "1b", 0.5015, 0.5, 0.496], ["Sb", "1b", 0.7504, 0.5, 0.9987], ["Sb", "1b", 0.9965, 0.5, 0.4972]], "relaxed_in": "r²SCAN", "starting_structure": "a calculated one from the Open Quantum Materials Database"}, "ground_state": {"method": "r²SCAN", "program": "dft", "energy_above_hull_meV_per_atom": 7, "magnetic_order": "none"}, "notes_on_the_results": {"notes": ["By Löwdin's projections, Sb1's p orbital along the axis of Vzz holds 1.24 electrons, and the two across it 1.24 each on average; Sb7's p orbital along the axis of Vzz holds 1.23 electrons, and the two across it 1.23 each on average; Sb8's p orbital along the axis of Vzz holds 1.23 electrons, and the two across it 1.24 each on average. These counts move charge from anions to cations, so they compare only between sites with like neighbours, and to about 0.03 electron. In our tests an imbalance of under 0.2 electron followed the gradient poorly.", "Where the asymmetry is near 1, Vzz's sign and axis say little.", "The remaining notes are on the crystal's structure and ground state.", "Without spin–orbit coupling, a narrow gap in r²SCAN of a compound of Sb, Te, Hg or Tl can be too wide as well as too narrow."]}, "run_times": {"this_property": ["r²SCAN single point with electric field gradients (24 atoms, 72 k-points): 43 s on 16 vCPUs (AMD EPYC).", "r²SCAN single point (24 atoms, 72 k-points): 58 s on 16 vCPUs (AMD EPYC).", "Together these used 27 vCPU-minutes."]}}